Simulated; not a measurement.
{"formula": "Li2Fe2TiO5", "space_group": "P1", "property": "effective masses", "method": {"name": "r²SCAN+U without spin–orbit coupling or phonons, as the bare bands' conductivity masses, averaged over each edge's carriers at 300 K", "program": "The DFT code and BoltzTraP2 26.3.1"}, "notes": ["A carrier's mass is the harmonic mean over directions.", "The distance to the next band is the least at one k-point, among the states within 0.1 eV of the edge.", "The moments are held in their order, which a real crystal may have lost at 300 K. Another order, even of nearly the same energy, can halve or double a heavy mass.", "Values are capped at 50 mₑ. A heavier mass is only rough, and the interpolation's noise can make it far too light.", "These masses can depend strongly on the U, and with the same U two codes differed by a quarter in one of our tests. Real carriers in such a crystal may hop as small polarons, which are left out.", "The remaining notes are on the crystal's structure and ground state.", "In our tests on oxides, the gap in r²SCAN with a U missed measured ones by 0.5 eV on average, and was about as often too wide as too narrow.", "r²SCAN+U can choose the wrong magnetic order, or give one to a crystal that really has none."], "caution": "Some of these results are doubtful; see the notes after them.", "structure": {"cell": {"a": 5.14, "b": 5.15, "c": 7.836, "alpha": 71.06, "beta": 83.71, "gamma": 69.97}, "sites": [["Li", "1a", 0, 0, 0], ["Li", "1a", -0.0018, 0.1966, 0.6083], ["Li", "1a", 0.4942, 0.2634, 0.4159], ["Li", "1a", 0.5137, 0.6842, 0.6094], ["Fe", "1a", 0.0293, 0.6054, 0.8053], ["Fe", "1a", 0.5087, 0.485, 0.0158], ["Fe", "1a", 0.502, 0.8801, 0.2178], ["Fe", "1a", 0.9947, 0.3859, 0.212], ["Ti", "1a", 0.0161, 0.7806, 0.4151], ["Ti", "1a", 0.5089, 0.0881, 0.7977], ["O", "1a", 0.2313, 0.0126, 0.4196], ["O", "1a", 0.2444, 0.6218, 0.2252], ["O", "1a", 0.258, 0.4293, 0.609], ["O", "1a", 0.2693, 0.2171, 1.0021], ["O", "1a", 0.2673, 0.8551, 0.8097], ["O", "1a", 0.7249, 0.3254, 0.8149], ["O", "1a", 0.7484, 0.7609, 0.9935], ["O", "1a", 0.7484, 0.9437, 0.6118], ["O", "1a", 0.7757, 0.1181, 0.2283], ["O", "1a", 0.7692, 0.5698, 0.4129]], "relaxed_in": "r²SCAN+U (U = 2.5 eV on Fe and 1.4 eV on Ti)", "starting_structure": "a calculated one from the Materials Project"}, "values": {"electron_mass_mₑ": 6.1, "electron_masses_by_direction_mₑ": {"along [1−10]": 2.1, "at 11° from c": "over 50", "at 19° from [110]": "over 50"}, "electron_density_of_states_mass_mₑ": 14, "effective_density_of_conduction_states_at_300_K_per_cm3": 1.3e+21, "distance_to_the_next_conduction_band_of_its_spin_eV": 0.01, "hole_mass_mₑ": 42, "hole_masses_by_direction_mₑ": {"along [1−10]": 18, "along [110]": "over 50", "normal to the ab plane": "over 50"}, "hole_density_of_states_mass_mₑ": 21, "effective_density_of_valence_states_at_300_K_per_cm3": 2.3e+21, "distance_to_the_next_valence_band_of_its_spin_eV": 0.06}, "ground_state": {"method": "r²SCAN+U", "program": "dft", "energy_above_hull_meV_per_atom": 45, "magnetic_order": "antiferromagnetic"}, "notes_on_the_results": {"notes": ["Electrons: 2.07 mₑ along [1−10], 210 at 11° from c and 850 at 19° from [110], with a harmonic mean of 6.14. Their density-of-states mass, with all bands and valleys, is 13.7 mₑ. At the edge's own wavevector, the next band of its spin lies 0.03 eV higher. Among the states within 0.1 eV of the edge, that vertical distance falls to about 0.01 eV.", "Holes: 18.4 mₑ along [1−10], 63 along [110] and 1500 normal to the ab plane, with a harmonic mean of 42.4. Their density-of-states mass, with all bands and valleys, is 20.5 mₑ. At the edge's own wavevector, the next band of its spin lies 0.30 eV lower. Among the states within 0.1 eV of the edge, that vertical distance falls to about 0.06 eV.", "The magnetic cell is twice as large as the crystal's primitive cell. That folds the bands, so the next band can be the same one, brought from another wavevector.", "The remaining notes are on the crystal's structure and ground state.", "Another structure of this formula, one from the Materials Project in space group P1 too but with its atoms arranged differently, lies 13 meV per atom below the crystal.", "The lowest calculated mixture of competing phases rests on the fitted energy of Fe, with which that metal's compounds are usually off by 0.1 eV for each of its atoms, and seldom by over 0.3. Alloys and other metal-rich compounds of Fe are left out in r²SCAN+U, and one of them might lower the mixture."], "on_the_method": {"known_error": "We have no test on magnets or on bands as narrow as its electrons' and holes', whose masses depend strongly on the functional and the U, and whose real carriers often hop as small polarons."}}, "run_times": {"this_property": ["r²SCAN+U single point with band energies, 5 runs (40 atoms, 128 k-points, spin-polarised): from 92 s (bands at 1 k-point) to 8.7 min (bands at 294 k-points) on 16 vCPUs, summing to 29 min.", "BoltzTraP2, band interpolation and Boltzmann transport (40 atoms, 22 bands, 348 irreducible k-points): 8 s on 4 vCPUs (AMD EPYC).", "Together these used 7.7 vCPU-hours."]}}